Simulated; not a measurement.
{"formula": "La2Ni4AgSb3", "space_group": "P-4m2", "property": "electric field gradients and quadrupole couplings", "method": {"name": "r²SCAN", "program": "our DFT code", "known_error": "In our tests on 74 crystals, 83 quadrupole couplings of various elements lay typically 10% from the measured ones, and within 25% four times in five, though small ones can be far off."}, "notes": ["The gradients are for atoms at rest. Vzz is the tensor's principal value of largest size. A coupling is the size of eQVzz/h, for the isotope's tabulated quadrupole moment Q (Stone, IAEA, INDC(NDS)-0833, 2021). A site's number counts its element's sites in the structure's order.", "Spin–orbit coupling is left out, which can move the gradients at and beside Sb. In our tests it moved some heavy elements' by next to nothing, and Bi's in Bi₂Se₃ by over half."], "caution": "Some of these results are doubtful; see the notes after them.", "values": {"sites": {"La": {"Vzz_1e21_V_per_m2": -0.87, "asymmetry": 0.87, "isotope": "139La", "quadrupole_coupling_size_MHz": 4.36, "highest_NQR_line_MHz": 0.858}, "Ni1": {"Vzz_1e21_V_per_m2": 1.01, "asymmetry": 0.0, "isotope": "61Ni", "quadrupole_coupling_size_MHz": 3.95, "highest_NQR_line_MHz": 1.98}, "Ni2": {"Vzz_1e21_V_per_m2": 0.02}, "Ni3": {"Vzz_1e21_V_per_m2": -1.14, "asymmetry": 0.15, "isotope": "61Ni", "quadrupole_coupling_size_MHz": 4.46, "highest_NQR_line_MHz": 2.24}, "Ag": {"Vzz_1e21_V_per_m2": 6.69, "asymmetry": 0.0}, "Sb1": {"Vzz_1e21_V_per_m2": -7.23, "asymmetry": 0.0, "Vzz_axis": "along c", "isotope": "121Sb", "quadrupole_coupling_size_MHz": 94.9, "highest_NQR_line_MHz": 28.5}, "Sb2": {"Vzz_1e21_V_per_m2": -2.04, "asymmetry": 0.39, "Vzz_axis": "at right angles to c", "isotope": "121Sb", "quadrupole_coupling_size_MHz": 26.8, "highest_NQR_line_MHz": 7.81}}}, "structure": {"cell": {"a": 4.435, "c": 10.033}, "sites": [["La", "2g", 0, 0.5, 0.2412], ["Ni", "1a", 0, 0, 0], ["Ni", "1b", 0.5, 0.5, 0], ["Ni", "2g", 0, 0.5, 0.6241], ["Ag", "1c", 0.5, 0.5, 0.5], ["Sb", "1d", 0, 0, 0.5], ["Sb", "2g", 0, 0.5, 0.8723]], "relaxed_in": "r²SCAN", "starting_structure": "a calculated one from the Alexandria database"}, "ground_state": {"method": "r²SCAN", "program": "our DFT code", "energy_above_hull_meV_per_atom": 24, "magnetic_order": "none"}, "notes_on_the_results": {"notes": ["By Löwdin's projections, Sb1's p orbital along the axis of Vzz holds 1.28 electrons, and the two across it 1.28 each on average; Sb2's p orbital along the axis of Vzz holds 1.27 electrons, and the two across it 1.25 each on average. These counts move charge from anions to cations, so they compare only between sites with like neighbours, and to about 0.03 electron. In our tests an imbalance of under 0.2 electron followed the gradient poorly.", "The gradient at Ni1, Ni2 and Ni3 is less sure than the known error says. In our repeats of gradients over 0.3 × 10²¹ V/m² that passed our other checks, our DFT code's and VASP's sizes differed by over a quarter at 17 of 48 sites of Ni and 12 of 44 of Ir, against 4% of all others.", "At La, Ni1, Ni2, Ni3 and Ag, a coarser mesh of k-points may change the gradient by up to a quarter, or by 0.04 × 10²¹ V/m² where it is small.", "At Ni2 the asymmetry comes out as 0.00, and 61Ni's coupling and highest NQR line as 0.068 and 0.034 MHz. Only Vzz is given as a value, and it shows only that the gradient is near zero, since in a metal so small a one may be mostly the k-mesh's noise.", "Where the asymmetry is near 1, Vzz's sign and axis say little."]}, "run_times": {"this_property": ["Our DFT code, r²SCAN single point with electric field gradients, 2 runs (10 atoms): 28 s (968 k-points) and 52 s (2,028 k-points) on 16 vCPUs (AMD EPYC).", "Our DFT code, r²SCAN single point (10 atoms, 432 k-points): 59 s on 4 vCPUs (AMD EPYC).", "Together these used 25 vCPU-minutes."]}}